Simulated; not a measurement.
{"formula": "AgCoF3", "space_group": "P-1", "property": "band gap and magnetic moments under pressure", "method": {"name": "r²SCAN+U (U = 2.3 eV on Co), from cells of slightly less and more volume with the shape and atoms relaxed, at 0 K", "program": "dft", "known_error": "In our tests of r²SCAN on nine mostly stiff crystals without moments, the gap's dE/d ln V was on average 1.0 eV from the measured one and its dE/dP 7 meV per GPa, though a soft crystal's error per GPa can be many times that, and those tests say nothing of a magnet's slopes."}, "notes": ["The remaining notes are on the crystal's structure and ground state.", "The crystal's structure is within 0.1 Å of space group R-3.", "In our tests on five chlorides and bromides, the gap in r²SCAN with a U was up to 1.5 eV too narrow. We have tested no fluoride, whose gap may be several eV too narrow.", "r²SCAN+U can choose the wrong magnetic order, or give one to a crystal that really has none.", "With a U, an order of the d orbitals can distort a crystal far more than it really does."], "caution": "Some of these results are doubtful; see the notes after them.", "structure": {"cell": {"a": 5.379, "b": 5.397, "c": 6.305, "alpha": 65.3, "beta": 65.14, "gamma": 60.15}, "sites": [["Ag", "2i", 0.1412, 0.1459, 0.0667], ["Co", "2i", 0.338, 0.337, 0.4862], ["F", "2i", 0.0608, 0.6977, 0.2939], ["F", "2i", 0.3084, 0.5432, 0.7109], ["F", "2i", 0.4595, 0.0609, 0.2875]], "relaxed_in": "r²SCAN+U (U = 2.3 eV on Co)", "starting_structure": "a calculated one from the Alexandria database"}, "values": {"gap_slope_with_pressure_meV_per_GPa": 6.7, "gap_slope_with_log_volume_eV": -0.52, "least_direct_gap_slope_with_log_volume_eV": 0.92, "log_moment_slope_with_log_volume": 0.0, "hydrostatic_bulk_modulus_GPa": 77.7}, "ground_state": {"method": "r²SCAN+U", "program": "dft", "energy_above_hull_meV_per_atom": 40, "band_gap_eV": 1.73, "magnetic_order": "ferromagnetic", "kind_of_order_is_decided_in_this_method": false}, "notes_on_the_results": {"notes": ["With 2% less and more volume (steps of 0.02 in ln V), and the shape and atoms relaxed, in the same magnetic order, the pressure changes by +1.63 and −1.48 GPa, which is a bulk modulus of 77.7 GPa. Each 1% of volume changes a by 0.34%, b by 0.33% and c by 0.40%, and the angles too.", "The r²SCAN+U gap changes by +10 meV when squeezed and by −11 meV when stretched, so dE/d ln V is −0.52 eV and dE/dP is 6.7 meV per GPa.", "The least direct gap changes by −19 meV when squeezed and by +18 meV when stretched, so its dE/d ln V is 0.92 eV and its dE/dP is −11.9 meV per GPa.", "The integral of the spin density's size, which is 0.61 μB per atom, changes by +0.01% when squeezed and by −0.01% when stretched, so d ln m/d ln V is 0.00. The net moment doesn't change.", "A slope of under 1 eV in the volume is within the method's error, so even its sign is unsure.", "The remaining notes are on the crystal's structure and ground state.", "The crystal's relaxation began in space group R-3 with 10 atoms in the primitive cell, and didn't keep that symmetry.", "The crystal lies 40 meV per atom above another structure of this formula, one from our own calculations in space group C2/c.", "The magnetic order is undecided, since the lowest states are too close to rank with confidence.", "The gap depends on the order: in r²SCAN+U and on the same k-points, another state, with opposed spins and no net moment, has a gap that is 0.12 eV wider."]}, "run_times": {"this_property": ["r²SCAN+U relaxation in a fixed cell, 9 runs (10 atoms, 294 k-points, spin-polarised): from 43 s (1 step) to 2.4 min (4 steps) on 16 vCPUs (AMD EPYC), summing to 13 min.", "r²SCAN+U single point with band energies, 3 runs (10 atoms, 294 k-points, bands at 132 k-points, spin-polarised): 20 to 49 s each on 16 vCPUs (AMD EPYC), summing to 1.9 min.", "Together these used 4.0 vCPU-hours."]}}